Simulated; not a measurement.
{"material": "amorphous Si₉₂P₈ oxide", "family": "silicate glasses and oxynitrides", "design": {"base": "Si", "second": "P", "second_percent": 8, "third": null, "third_percent": 0, "fourth": null, "fourth_percent": 0, "nitrogen": 0}, "nominal_atomic_percent": {"O": 67.11, "P": 2.63, "Si": 30.26}, "method": "One cell of this glass, which learned potentials quenched from the melt and DFT then relaxed. One cell's values scatter about the glass's. Springs kept the hot anions from pairing. So fast a quench leaves more disorder than a real glass has, and the composition may really crystallise or unmix. VASP then calculated the cells in r²SCAN+rVV10 at one k-point, without spin. A cell counts as relaxed if no force is over 0.15 eV/Å. A learned potential proposes how the ions follow a strain or a field, and directions in which it slides are pinned. That can leave one cell's modulus a fifth too high. The moduli are Voigt's averages, an upper bound. Neighbours are counted within 1.32 times the cation's usual distance to its three nearest anions, and their means are over the cations. The mean bond length averages each kind of bond's median. The formation energy is from the elements' crystals and molecules, whose runs had their own cutoff and k-meshes, with no correction. The electrons' responses are plain r²SCAN's. The spectrum is of independent electrons on a finer mesh, with the empty bands raised by HSE06's shift. Tauc's line is fitted where α is 30,000 to 200,000 per cm, and no gap is given where it ends well below the cells' lowest transitions. The index is at 633 nm, from ε∞ in a finite field, with that spectrum's dispersion.", "check_against_measurements": {"summary": "Against measurements on dense films and bulk glasses of oxides and oxynitrides, this method's mean error, and its root-mean-square error in a change, were: density 1% low and 5% (45 cases); Young's modulus 18% low and 21% (29 cases); index 1% high and 3% (34 cases); dielectric constant κ 3% low and 37% (76 cases); Tauc gap 13% low and 23% (31 cases, and 1 with no value). Over amorphous materials of all sorts, they were 1% high and 2% for 50 bond lengths, and 1% high and 13% for 53 coordination numbers. No formation energy or thermal conductivity was compared.", "properties": {"density": {"bar": "met", "least_change_taken_as_resolved": "12%"}, "Young's modulus": {"bar": "missed, with an error in a change of 21% (23% among films), against a bar of 11% and 64% for predicting no change", "least_change_taken_as_resolved": "26%"}, "refractive index": {"bar": "missed, with an error in a change of 4.1% among films, against a bar of 3.5% and 19% for predicting no change", "least_change_taken_as_resolved": "7%"}, "dielectric constant κ": {"bar": "missed, with an error in a change of 37% (45% among films), against a bar of 15% and 90% for predicting no change", "least_change_taken_as_resolved": "57%"}, "Tauc gap": {"bar": "missed, with an error in a change of 23%, against a bar of 9% and 39% for predicting no change", "least_change_taken_as_resolved": "26%"}, "mean bond length": {"bar": "missed, with an error in a change of 2.7% among films, against a bar of 2% and 22% for predicting no change", "least_change_taken_as_resolved": "4%"}, "mean coordination number": {"bar": "missed, with an error in a change of 13% (15% among films), against a bar of 10% and 69% for predicting no change", "least_change_taken_as_resolved": "17%"}}}, "atoms_in_the_cell": {"O": 68, "P": 4, "Si": 29}, "density_g_per_cm3": 2.191, "youngs_modulus_gpa": 53.206, "mean_coordination": 4.0, "mean_bond_length_angstrom": 1.61, "formation_energy_ev_per_atom": -2.885, "bulk_modulus_gpa": 20.146, "shear_modulus_gpa": 25.101, "failures": [], "structure_from_the_learned_potential": {"cubic_cell_side_angstrom": 11.584, "positions_angstrom": {"O": [[11.509, 8.312, 1.329], [11.578, 5.455, 4.122], [5.48, 3.943, 1.735], [1.238, 2.083, 7.634], [5.464, 10.648, 9.001], [3.556, 2.465, 0.715], [9.504, 4.796, 8.716], [9.042, 9.015, 4.506], [4.999, 8.546, 1.517], [6.549, 1.476, 6.927], [9.402, 9.943, 1.087], [0.713, 6.772, 10.968], [4.133, 7.303, 5.648], [2.855, 10.642, 8.96], [2.015, 4.002, 3.225], [9.255, 4.932, 5.234], [9.621, 2.674, 7.226], [1.009, 8.933, 9.619], [7.34, 3.396, 8.413], [1.62, 0.072, 5.919], [5.823, 1.329, 1.504], [7.502, 5.632, 1.435], [8.991, 11.331, 8.935], [9.969, 0.352, 11.346], [4.946, 9.152, 3.937], [0.358, 4.184, 9.092], [2.708, 9.501, 4.966], [4.777, 5.816, 8.739], [5.883, 8.169, 8.464], [10.006, 5.194, 1.571], [11.359, 5.066, 6.729], [10.516, 7.279, 5.718], [4.581, 7.49, 10.736], [7.776, 2.968, 1.017], [7.015, 3.813, 5.977], [5.101, 3.518, 7.444], [2.411, 2.521, 5.35], [7.459, 0.88, 10.935], [11.191, 6.802, 8.655], [2.41, 6.484, 3.968], [9.849, 9.462, 7.07], [2.763, 4.195, 8.182], [4.184, 0.906, 10.312], [9.302, 0.236, 6.334], [9.318, 2.284, 9.754], [10.283, 8.495, 10.567], [8.386, 0.488, 1.731], [3.251, 8.023, 8.561], [2.077, 2.488, 10.089], [2.537, 8.103, 0.793], [1.436, 9.33, 7.16], [4.08, 2.366, 3.306], [10.898, 0.154, 2.137], [4.039, 10.021, 11.208], [7.067, 7.246, 5.263], [11.35, 1.812, 5.484], [8.969, 7.448, 0.891], [7.364, 10.118, 7.277], [1.205, 6.009, 1.774], [8.889, 2.342, 4.768], [7.003, 8.316, 2.842], [11.58, 9.649, 5.063], [7.451, 4.038, 3.454], [4.96, 6.731, 3.233], [4.495, 3.507, 10.038], [8.913, 6.73, 3.255], [4.057, 4.632, 4.747], [4.855, 9.701, 6.571]], "P": [[8.955, 6.178, 1.799], [5.496, 8.154, 2.908], [9.775, 11.468, 1.265], [6.508, 2.918, 7.153]], "Si": [[10.246, 8.869, 5.595], [4.15, 8.912, 5.376], [7.99, 7.799, 4.164], [8.856, 10.705, 7.423], [1.12, 7.301, 0.851], [10.654, 5.707, 5.411], [1.341, 5.473, 3.27], [4.306, 4.296, 8.63], [1.401, 10.073, 5.734], [9.802, 1.711, 5.938], [3.144, 3.357, 4.188], [3.918, 6.222, 4.465], [4.721, 2.504, 1.828], [4.637, 7.369, 9.107], [7.078, 4.132, 1.905], [11.012, 5.238, 8.298], [5.931, 9.659, 7.8], [3.564, 2.338, 10.695], [2.171, 9.235, 8.564], [10.089, 8.574, 0.585], [4.152, 10.96, 9.876], [8.908, 0.781, 10.169], [1.258, 1.632, 6.075], [11.555, 7.74, 9.897], [7.326, 1.414, 0.887], [3.981, 8.529, 0.228], [8.968, 3.289, 8.551], [8.195, 3.8, 4.842], [1.584, 3.218, 8.726]]}}, "structure_relaxed_by_dft": {"cubic_cell_side_angstrom": 11.538, "positions_angstrom": {"O": [[11.495, 8.252, 1.348], [11.519, 5.395, 4.092], [5.425, 3.929, 1.714], [1.179, 2.097, 7.644], [5.467, 10.615, 8.959], [3.514, 2.417, 0.754], [9.409, 4.787, 8.665], [9.001, 8.983, 4.487], [4.998, 8.55, 1.505], [6.509, 1.424, 6.881], [9.42, 9.923, 1.18], [0.707, 6.763, 10.891], [4.092, 7.324, 5.611], [2.856, 10.605, 8.859], [2.018, 3.952, 3.235], [9.187, 4.913, 5.225], [9.554, 2.65, 7.195], [0.981, 8.934, 9.525], [7.274, 3.326, 8.391], [1.579, 0.072, 5.965], [5.807, 1.31, 1.528], [7.458, 5.632, 1.428], [8.974, 11.289, 8.887], [9.937, 0.319, 11.31], [4.984, 9.148, 3.912], [0.315, 4.207, 9.099], [2.72, 9.545, 4.86], [4.799, 5.766, 8.681], [5.879, 8.133, 8.386], [9.953, 5.158, 1.543], [11.298, 5.04, 6.711], [10.482, 7.242, 5.668], [4.654, 7.432, 10.699], [7.732, 2.973, 0.994], [6.951, 3.768, 5.966], [5.04, 3.431, 7.432], [2.419, 2.515, 5.386], [7.43, 0.857, 10.898], [11.078, 6.807, 8.614], [2.385, 6.452, 3.932], [9.846, 9.416, 7.045], [2.725, 4.194, 8.183], [4.149, 0.903, 10.271], [9.292, 0.222, 6.278], [9.289, 2.278, 9.733], [10.247, 8.515, 10.554], [8.375, 0.51, 1.74], [3.254, 7.968, 8.58], [2.031, 2.49, 10.091], [2.566, 8.013, 0.772], [1.507, 9.202, 7.057], [4.098, 2.345, 3.348], [10.893, 0.244, 2.141], [4.0, 9.953, 11.117], [7.002, 7.221, 5.213], [11.311, 1.841, 5.45], [8.948, 7.431, 0.907], [7.355, 10.075, 7.217], [1.206, 5.927, 1.733], [8.836, 2.332, 4.729], [7.003, 8.272, 2.799], [0.005, 9.614, 5.01], [7.383, 4.031, 3.438], [4.929, 6.731, 3.204], [4.457, 3.494, 10.035], [8.895, 6.685, 3.247], [4.05, 4.634, 4.752], [4.823, 9.709, 6.536]], "P": [[8.917, 6.149, 1.786], [5.496, 8.14, 2.882], [9.768, 11.455, 1.293], [6.449, 2.86, 7.129]], "Si": [[10.219, 8.831, 5.558], [4.139, 8.93, 5.322], [7.959, 7.76, 4.136], [8.843, 10.66, 7.379], [1.138, 7.237, 0.834], [10.602, 5.666, 5.38], [1.331, 5.415, 3.24], [4.277, 4.258, 8.612], [1.412, 10.036, 5.682], [9.763, 1.71, 5.894], [3.151, 3.339, 4.215], [3.895, 6.22, 4.445], [4.692, 2.476, 1.85], [4.664, 7.316, 9.067], [7.021, 4.13, 1.884], [10.923, 5.237, 8.274], [5.919, 9.633, 7.748], [3.521, 2.321, 10.684], [2.181, 9.183, 8.498], [10.073, 8.56, 0.623], [4.134, 10.918, 9.808], [8.882, 0.768, 10.136], [1.246, 1.642, 6.09], [11.489, 7.746, 9.842], [7.299, 1.41, 0.891], [3.999, 8.473, 0.208], [8.905, 3.265, 8.523], [8.126, 3.783, 4.824], [1.535, 3.229, 8.737]]}}, "run_times": ["melt and quench on the learned potential PET-MAD-S 1.6 (with VASP's single points, to correct its pressure), 6 runs (100 to 101 atoms): 3,804 to 4,743 s each on 4 vCPUs (AMD EPYC, Intel Xeon).", "r²SCAN+rVV10 relaxation in VASP, 6 runs (100 to 101 atoms): 264 to 509 s each on 16 vCPUs (AMD EPYC, Intel Xeon).", "r²SCAN response to a field in VASP, 4 runs (100 to 101 atoms): 1,006 to 1,829 s each on 16 vCPUs (AMD EPYC, Intel Xeon).", "r²SCAN response to a field in VASP (again, by damped steps, as the Born charges had missed their sum rule), 3 runs (100 to 101 atoms): 1,670 to 2,924 s each on 16 vCPUs (AMD EPYC).", "r²SCAN+rVV10 force constants in VASP, 4 runs (100 to 101 atoms): 435 to 717 s each on 16 vCPUs (AMD EPYC, Intel Xeon).", "r²SCAN+rVV10 elastic constants in VASP, 6 runs (100 to 101 atoms): 817 to 1,440 s each on 16 vCPUs (AMD EPYC).", "HSE06 levels in VASP, 4 runs (100 to 101 atoms): 117 to 159 s each on 16 vCPUs (AMD EPYC).", "r²SCAN optical spectrum in VASP, 4 runs (100 to 101 atoms): 419 to 1,061 s each on 16 vCPUs (AMD EPYC, Intel Xeon)."]}